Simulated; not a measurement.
{"formula": "Ca2MnRh3", "space_group": "R-3m", "property": "magnetic moments under pressure", "method": {"name": "r²SCAN, from cells of slightly less and more volume with the shape and atoms relaxed, at 0 K", "program": "dft", "known_error": "In our tests of r²SCAN on three strongly magnetic metals, the net moment's fall with pressure was within 12% of the measured one in two of them, but three times too small in YFe₂, and in 29 crystals whose d ln m/d ln V was 1 or more, another meta-GGA found no magnetic order in half, and typically differed by a factor of two in the rest."}, "notes": ["The remaining notes are on the crystal's structure and ground state.", "r²SCAN can give a metal moments that are too large, or that the real one lacks, and can choose the wrong order."], "values": {"log_moment_slope_with_log_volume": 0.5, "hydrostatic_bulk_modulus_GPa": 109}, "structure": {"cell": {"a": 5.493, "c": 12.325}, "sites": [["Ca", "6c", 0, 0, 0.3749], ["Mn", "3a", 0, 0, 0], ["Rh", "9d", 0.5, 0, 0.5]], "relaxed_in": "r²SCAN", "starting_structure": "a guess, made by putting other elements into another crystal's structure, and relaxing or resizing it with learned potentials"}, "ground_state": {"method": "r²SCAN", "program": "dft", "energy_above_hull_meV_per_atom": 0, "magnetic_order": "antiferromagnetic"}, "notes_on_the_results": {"notes": ["With 2% less and more volume (steps of 0.02 in ln V), and the shape and atoms relaxed, in the same magnetic order, the pressure changes by +2.28 and −2.08 GPa, which is a bulk modulus of 109 GPa. Each 1% of volume changes a by 0.31% and c by 0.38%.", "The integral of the spin density's size, which is 0.78 μB per atom, changes by −1.02% when squeezed and by +0.98% when stretched, so d ln m/d ln V is 0.50."]}, "run_times": {"this_property": ["r²SCAN relaxation in a fixed cell, 7 runs (12 atoms, 420 k-points, spin-polarised): from 34 s (1 step) to 74 s (3 steps) on 16 vCPUs (AMD EPYC), summing to 5.8 min."]}}